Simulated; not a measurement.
{"formula": "Mg4NiBi", "space_group": "Immm", "property": "orbital make-up of the electronic states", "method": {"name": "r²SCAN, with Löwdin's projections of the states", "program": "our DFT code", "known_error": "In our tests on 61 crystals, our DFT code and VASP agreed within 0.05 eV on a centre and 1 point on a share nine times in ten, but another choice of orbitals often changes a share by 10 to 60% of itself, and typically moves a centre by 0.1 eV, or by 0.3 for an early metal's d and 0.7 for a metal's p."}, "notes": ["Our DFT code projects the states on free atoms' orbitals, made orthogonal by Löwdin's method, and our own script averages over energy, so counts and shares are approximate.", "A shell's centre is the mean energy of the middle 80% of its filled states, over all its element's atoms, and its marks are the means around their 10% and 90% points. Its count includes its share of the bonds, so a formally empty shell has one too.", "Energies are from the Fermi level, and states are counted down to −12 eV, or −17 for Bi 6s and Bi 6p. A shell may have gaps between its marks, so its centre is a mean and needn't be a level. Weight in a distant band can pull a mark far out, and the centre too.", "Densities of states are of both spins, and are converged to about 5%, except beside narrow peaks and in dips. Those at the Fermi level are averaged over about 0.1 eV, so beside a steep edge they take in its tail.", "These states are calculated without spin–orbit coupling, which would split Bi 6p."], "caution": "Some of these results are doubtful; see the notes after them.", "values": {"filled_shells": {"Ni 3d": {"electrons_per_atom": 9.1, "centre_eV": -2.0, "lower_mark_eV": -2.9, "upper_mark_eV": -1.2}, "Bi 6s": {"electrons_per_atom": 1.9, "centre_eV": -11.55, "lower_mark_eV": -11.9, "upper_mark_eV": -7.7}, "Bi 6p": {"electrons_per_atom": 4.7, "centre_eV": -3.22, "lower_mark_eV": -5.2, "upper_mark_eV": -1.3}}, "states_at_the_fermi_level_per_eV_per_atom": 0.41, "mean_states_per_eV_per_atom_in_ranges_from_the_fermi_level": {"−1.5 to 0 eV": 0.47, "−0.3 to 0 eV": 0.36, "0 to 0.3 eV": 0.42, "0 to 1.5 eV": 0.41}, "shares_at_the_fermi_level_percent": {"Ni 3d": 17, "Bi 6p": 10, "Bi 6s": 1, "the rest": 72}, "states_at_the_fermi_level_per_eV_per_atom_of_its_element": {"Ni 3d": 0.41, "Bi 6s": 0.037, "Bi 6p": 0.23}}, "structure": {"cell": {"a": 5.282, "b": 7.088, "c": 13.858}, "sites": [["Mg", "4g", 0, 0.2833, 0], ["Mg", "4i", 0, 0, 0.1617], ["Mg", "8l", 0, 0.2617, 0.3784], ["Ni", "4e", 0.2828, 0, 0], ["Bi", "4j", 0.5, 0, 0.3144]], "relaxed_in": "r²SCAN", "starting_structure": "a calculated one from the Alexandria database"}, "ground_state": {"method": "r²SCAN", "program": "our DFT code", "energy_above_hull_meV_per_atom": 53, "magnetic_order": "none"}, "notes_on_the_results": {"notes": ["Within 1.5 eV of the Fermi level the density of states, per eV and atom and averaged over about 0.1 eV, is highest (1.17) at the lower end of that range. Within 1.5 eV of the Fermi level it is lowest (0.20) at −0.55 eV.", "The rest of the states lies in shells that aren't named, such as most elements' outer s, or in no orbital, as between the atoms. At the Fermi level it is so large that the named shells are a poor description. Most metals' empty p shells aren't projected on, so their neighbours' counts and shares take in part of that weight.", "The remaining notes are on the crystal's structure and ground state.", "Another structure of this formula, one from Alexandria in space group C2/c, lies 11 meV per atom below the crystal."]}, "run_times": {"this_property": ["Our DFT code, r²SCAN single point with density of states (12 atoms, 7×7×7 k-mesh, 13×13×13 k-mesh for the density of states): 34 s on 16 vCPUs (AMD EPYC)."]}}